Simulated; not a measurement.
{"formula": "K2NaHgF6", "space_group": "P2_1/c", "property": "orbital make-up of the electronic states", "method": {"name": "r²SCAN, with Löwdin's projections of the states", "program": "our DFT code", "known_error": "In our tests on 61 crystals, our DFT code and VASP agreed within 0.05 eV on a centre and 1 point on a share nine times in ten, but another choice of orbitals often changes a share by 10 to 60% of itself, and typically moves a centre by 0.1 eV, or by 0.3 for an early metal's d and 0.7 for a metal's p."}, "notes": ["Our DFT code projects the states on free atoms' orbitals, made orthogonal by Löwdin's method, and our own script averages over energy, so counts and shares are approximate.", "A shell's centre is the mean energy of the middle 80% of its filled states, over all its element's atoms, and its marks are the means around their 10% and 90% points. Its count includes its share of the bonds, so a formally empty shell has one too.", "What a shell has below the lowest energy that is counted, as in the 2s bands of N, O and F, is left out, so its count can be short.", "Energies are from the valence-band top, and states are counted down to −12 eV, or −17 for K 3p and Hg 5d. A shell may have gaps between its marks, so its centre is a mean and needn't be a level. Weight in a distant band can pull a mark far out, and the centre too.", "The shares of the highest filled and the lowest empty state are means over any states that are degenerate with them. Those within 0.3 eV can differ, since a flatter band nearby can outweigh that state.", "The rest of the states lies in shells that aren't named, such as most elements' outer s, or in no orbital, as between the atoms. Most metals' empty p shells aren't projected on, so their neighbours' counts and shares take in part of that weight.", "These states are calculated without spin–orbit coupling, which would split Hg 5d.", "The remaining notes are on the crystal's structure and ground state.", "r²SCAN can choose the wrong magnetic order, or give one to a crystal that really has none."], "caution": "The crystal's structure or ground state is in some doubt; see the notes after the results.", "values": {"filled_shells": {"K 3p": {"electrons_per_atom": 6.0, "centre_eV": -10.56, "lower_mark_eV": -10.6, "upper_mark_eV": -10.5}, "Hg 5d": {"electrons_per_atom": 9.5, "centre_eV": -5.14, "lower_mark_eV": -6.4, "upper_mark_eV": -1.4}, "F 2p": {"electrons_per_atom": 5.7, "centre_eV": -2.17, "lower_mark_eV": -4.5, "upper_mark_eV": -0.9}}, "shares_within_0.3_eV_of_the_valence_band_top_percent": {"F 2p": 76, "Hg 5d": 23, "the rest": 2}, "shares_within_0.3_eV_of_the_conduction_band_bottom_percent": {"F 2p": 64, "Hg 5d": 34, "the rest": 2}, "shares_of_the_highest_filled_state_percent": {"F 2p": 76, "Hg 5d": 23, "the rest": 1}, "shares_of_the_lowest_empty_state_percent": {"F 2p": 64, "Hg 5d": 33, "the rest": 3}, "other_spins_edge_below_the_valence_band_top_eV": 0.23, "other_spins_edge_above_the_conduction_band_bottom_eV": 3.96, "top_and_bottom_have_opposite_spins": false}, "structure": {"cell": {"a": 6.186, "b": 6.193, "c": 10.22, "beta": 124.78}, "sites": [["K", "4e", 0.2261, 0.0434, 0.7419], ["Na", "2a", 0, 0, 0], ["Hg", "2d", 0.5, 0, 0.5], ["F", "4e", 0.159, 0.2179, 0.4541], ["F", "4e", 0.2608, 0.7261, 0.4595], ["F", "4e", 0.3447, 0.0249, 0.2588]], "relaxed_in": "r²SCAN", "starting_structure": "a calculated one from the Alexandria database"}, "ground_state": {"method": "r²SCAN", "program": "our DFT code", "energy_above_hull_meV_per_atom": 0, "magnetic_order": "ferromagnetic", "kind_of_order_is_decided_in_this_method": false}, "notes_on_the_results": {"notes": ["The highest energy at which K 3p holds most of the states is −10.48 eV, and the next band begins 3.40 eV above that.", "The remaining notes are on the crystal's structure and ground state.", "The magnetic order is undecided, since the lowest states are too close to rank with confidence.", "The gap depends on the order: in r²SCAN and on the same k-points, another state, with opposed spins and no net moment, has a gap that is 0.06 eV wider.", "In r²SCAN, a gap as narrow as this crystal's is often half the real one, or less."]}, "run_times": {"this_property": ["Our DFT code, r²SCAN single point with density of states (20 atoms, 100 k-points, 567-point k-mesh for the density of states, spin-polarised): 83 s on 16 vCPUs (Intel Xeon)."]}}